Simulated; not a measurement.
{"formula": "KLi2CuF8", "space_group": "P-1", "property": "magnetic ground state among collinear orders", "method": {"name": "r²SCAN", "program": "dft", "known_error": "On insulators without a U in our tests, it told rightly whether a magnet has a net moment or is an antiferromagnet in 124 of 135, missed measured ordered moments by 0.4 μB on average, and gave an order to 9 of 22 that really have none. Its competing phases and elements may have used any of our builds. Put on one zero, their energies agreed within 0.13 meV per atom in nine of ten, but about one magnetic run in fifty ended in another state."}, "notes": ["The moments are spins alone, and a site's is that within a sphere whose radius is about 0.4 of its atom's shortest bond.", "A label such as F1 counts that element's sites, in the structure's order."], "caution": "Some of these results are doubtful; see the notes after them.", "values": {"magnetic_order": "antiferromagnetic", "kind_of_order_is_decided_in_this_method": true, "net_moment_μB_per_formula_unit": 0.0, "site_moments_μB": {"Cu": [0.57, -0.57], "F1": [0.04, -0.04], "F3": [0.18, -0.18], "F4": [0.48, -0.48]}, "list_of_orders": [{"order": "the ground state's order (spins opposed in none of the Cu–Cu pairs at 4.79 Å, all at 4.90 Å and all at 6.65 Å)", "energy_meV_per_magnetic_atom": -3.1}, {"order": "parallel spins on Cu", "energy_meV_per_magnetic_atom": 0}, {"order": "spins opposed in all of the Cu–Cu pairs at 4.79 Å, none at 4.90 Å and none at 6.65 Å", "energy_meV_per_magnetic_atom": 2.2}, {"order": "spins opposed in all of the Cu–Cu pairs at 4.79 Å, all at 4.90 Å and all at 6.65 Å", "energy_meV_per_magnetic_atom": 4.5}]}, "structure": {"cell": {"a": 4.791, "b": 4.901, "c": 6.919, "alpha": 86.4, "beta": 66.35, "gamma": 78.86}, "sites": [["K", "1a", 0, 0, 0], ["Li", "2i", 0.6308, 0.5491, 0.6492], ["Cu", "1b", 0, 0, 0.5], ["F", "2i", 0.0303, 0.2833, 0.6371], ["F", "2i", 0.2804, 0.1072, 0.2653], ["F", "2i", 0.3137, 0.7479, 0.5551], ["F", "2i", 0.365, 0.4816, 0.9276]], "relaxed_in": "r²SCAN", "starting_structure": "a calculated one from the Alexandria database"}, "ground_state": {"method": "r²SCAN", "program": "dft", "energy_above_hull_meV_per_atom": 65}, "notes_on_the_results": {"notes": ["By their coarse meshes of k-points, the list's energies can be several meV off.", "The crystal's relaxation moved far from the starting structure.", "Spins are parallel out to 4.79 Å, and opposed in all of the Cu–Cu pairs at 4.90 Å and in all at 6.16 Å. The spins form alternating (0 1 −1) layers, 3.9 Å apart.", "This is the lowest state found from 13 collinear starts. The list's distances and energies, per Cu, are from rougher runs with fewer k-points, on the structure relaxed from parallel spins. With the full k-points, and relaxed only where that promised a gain, this state lies 3.1 meV per Cu below the state whose large Cu spins are parallel. Relaxing this order promised next to no gain, so its structure is the one to which the parallel start relaxed. The list leaves out further states, from +636 up.", "Without a U, the gap in r²SCAN of a compound with moments on an open d shell can be several times too narrow."]}}